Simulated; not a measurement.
{"formula": "TiF3", "space_group": "Pm-3m", "property": "relaxed structure and ground state", "method": {"name": "revPBE", "program": "dft", "in_general": "The crystal is relaxed with density functional theory in a plane-wave PAW code, using revPBE, a GGA functional, with spin. DFT starts from a learned potential's guess (PET-MAD or PET-OMat) where that lies near the starting structure, and from the starting structure too where the guess goes far. A few collinear magnetic orders are tried wherever a moment survives, and the relaxation keeps the starting symmetry unless such an order lowers it. All this is at 0 K, for perfectly ordered crystals, without zero-point energy, spin–orbit coupling, a Hubbard U or long-range dispersion forces.", "caveats": ["The ground state's runs didn't search the filling of the open d or f shell, so a state of lower energy, perhaps with a gap, may have been missed."]}, "values": {"volume_Å3_per_atom": 15.74, "density_g_per_cm3": 2.77, "formation_energy_eV_per_atom": -3.242, "band_gap_eV": 0.0, "magnetic_order": "ferromagnetic", "net_spin_moment_μB_per_formula_unit": 1.0, "largest_atomic_spin_moment_μB": 0.73}, "structure": {"cell": {"a": 3.979}, "sites": [["Ti", "1a", 0, 0, 0], ["F", "3d", 0.5, 0, 0]], "relaxed_in": "revPBE", "starting_structure": "a measured one from the Crystallography Open Database", "before_relaxation": {"space_group": "R-3c", "cell": {"a": 5.434, "c": 13.642}, "sites": [["Ti", "6b", 0, 0, 0], ["F", "18e", 0.4397, 0, 0.25]]}}, "measured": ["The calculation began from the structure of COD 1540115 (Hoppe and Becker, Zeitschrift für anorganische und allgemeine Chemie 568, 126, 1989)."], "notes_on_the_results": {"notes": ["Relaxed TiF₃: space group Pm-3m, 4 atoms in the primitive cell, 15.74 Å³ per atom, 2.77 g/cm³", "The crystal began in space group R-3c with 8 atoms in the primitive cell, and ended within 0.03 Å of this higher symmetry.", "Neighbours: Ti has 6 F at 1.99 Å [TiF₆ octahedron]. F has 2 Ti at 1.99 Å (180° apart). The shortest Ti–Ti distance is 3.98 Å.", "DFT ends in this structure both from the starting structure and from a learned potential's guess.", "Formation energy: −3.242 eV per atom, from hcp Ti (space group P6_3/mmc) and F₂ molecules.", "Magnetism: ferromagnetic, with a net moment of 1.00 μB per formula unit (μ₀M = 0.185 T). The pairs that F bridges at over 140° are Ti–F–Ti at 3.98 Å (180°). The moments within atomic spheres, whose radii are about 0.4 of each atom's shortest bond and so grow with it, are Ti 0.73 μB.", "This is the lowest state found from 11 collinear starts. On the structure relaxed from parallel spins, rougher runs with fewer k-points give the states these energies in meV per Ti, by the share of Ti–Ti pairs that are opposed: parallel, 0; 1/6 at 3.98 Å, +27; 1/3 at 3.98 Å, +39; half at 3.98 Å, +40; all at 3.98 Å (0.3 μB on Ti), +122. With each relaxed and with the full k-points, the best other state of short period lies 33 meV per Ti higher. An order that turns over less often, as with two layers up and two down, or unevenly, as with one spin in four, lies closer to parallel spins, at +20 meV per Ti with the full k-points, but isn't counted as the best other state. The list leaves out further states, from +77 up.", "The Ti ions lie on a symmetry axis with their d level partly filled. Uniform strains that split it led to no clearly lower state, but no run started from a Jahn–Teller distortion that alternates from ion to ion. So revPBE could have missed a gap that needs such a distortion, or an order of the orbitals or charges.", "Band gap (revPBE): none, so it is a metal. The density of states at the Fermi level, averaged over about 0.1 eV, is 0.59 per eV per atom. Its spin polarisation is 100%, in favour of the majority spin. It is a half-metal: the minority spin has a gap of 5.78 eV, with the Fermi level 5.21 eV above the gap's lower edge."]}, "run_times": {"this_calculation": ["revPBE single point, 14 runs: from 3 s (8 atoms, 5×5×5 k-mesh, light settings) to 9 s (16 atoms, 108 k-points, spin-polarised, light settings) on 4 vCPUs (AMD EPYC), summing to 70 s.", "revPBE single point (32 atoms, 64 k-points, spin-polarised, light settings): 6 s on 16 vCPUs (AMD EPYC).", "revPBE relaxation, 7 runs (spin-polarised): from 7 s (8 atoms, 7×7×7 k-mesh, 7 steps) to 24 s (32 atoms, 256 k-points, 4 steps) on 16 vCPUs (AMD EPYC), summing to 91 s.", "revPBE relaxation, 2 runs (8 atoms, 6 steps): 7 s (5×5×5 k-mesh, spin-polarised) and 7 s (7×7×7 k-mesh) on 4 vCPUs (AMD EPYC).", "revPBE single point, 3 runs (8 atoms, spin-polarised, light settings): from 6 s (5×5×5 k-mesh) to 62 s (98 k-points) on 4 vCPUs (AMD EPYC), summing to 1.9 min.", "revPBE single point with band energies, 2 runs (4 atoms, 3,456 k-points, spin-polarised): 5 s (bands at 4 k-points) and 7 s (bands at 140 k-points) on 4 vCPUs (AMD EPYC).", "Together these used 40 vCPU-minutes."]}}